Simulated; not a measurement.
{"formula": "Pr2W2O9", "space_group": "P2_1/c", "property": "refractive index and optical absorption", "method": {"name": "r²SCAN by independent particles, moved to HSE06's gap, without excitons, local fields, phonons or spin–orbit coupling", "program": "our DFT code", "known_error": "We have no test with 4f electrons held in the core, and in our tests on 54 other crystals with direct gaps over 1.2 eV, it missed the refractive index measured below the gap by 3% on average."}, "notes": ["If p, d or f levels of W form a band edge, spin–orbit coupling mixes them, which can brighten a weak or forbidden transition, though not one that parity forbids, and can shrink the spread between polarisations. The 4f electrons of Pr are held in the core, so every transition from or to them is missing, and the real crystal can absorb light below these onsets.", "The onsets share the error of HSE06's gap. In our tests on 35 oxides of early transition metals to which it gave over 4 eV, HSE06's gap was always wider than the measured one, mostly an edge of absorption, by 1.0 eV on average.", "The remaining notes are on the crystal's structure and ground state.", "Pr is calculated as trivalent, with its 4f electrons held in the core, so their moment and levels are left out. Its PAW file is pslibrary's, regenerated with an added f projector that was set by agreement with VASP.", "Pr's filled 4f level can really lie above the anions' bands, and narrow the gap greatly.", "The gap in r²SCAN is usually too narrow, unless a real 4f level lies inside it.", "The ground state's values with spin–orbit coupling are our DFT code's without it, plus the changes that VASP finds in r²SCAN, since our DFT code can't add it with our PAW files that hold 4f electrons in the core."], "structure": {"cell": {"a": 7.684, "b": 9.951, "c": 9.308, "beta": 107.3}, "sites": [["Pr", "4e", 0.2196, 0.0454, 0.4263], ["Pr", "4e", 0.2722, 0.0531, 0.8462], ["W", "4e", 0.0748, 0.7258, 0.4645], ["W", "4e", 0.4279, 0.7479, 0.2626], ["O", "4e", 0.0075, 0.0975, 0.1749], ["O", "4e", 0.0528, 0.1064, 0.6063], ["O", "4e", 0.0873, 0.2106, 0.9275], ["O", "4e", 0.2386, 0.6354, 0.1417], ["O", "4e", 0.2397, 0.6912, 0.8604], ["O", "4e", 0.2693, 0.6235, 0.5778], ["O", "4e", 0.4023, 0.2193, 0.3372], ["O", "4e", 0.4586, 0.0906, 0.6584], ["O", "4e", 0.4889, 0.122, 0.0957]], "relaxed_in": "r²SCAN", "starting_structure": "a measured one from the Crystallography Open Database"}, "values": {"refractive_index_at_long_wavelengths": 2.15, "electronic_permittivity": 4.64, "refractive_index_at_589_nm": 2.21, "refractive_index_at_589_nm_by_polarisation": {"at 45° from c": 2.15, "along b": 2.2, "at 28° from a": 2.28}, "birefringence_at_long_wavelengths": 0.108, "birefringence_at_589_nm": 0.125, "abbe_number": 29, "onset_of_direct_absorption_at_1_per_μm_eV": 4.79, "onset_above_band_gap_eV": 0.0, "onset_of_direct_absorption_at_10_per_μm_eV": 4.83, "direct_absorption_at_589_nm_per_μm": 0, "efficiency_of_an_ideal_solar_cell_0.5_μm_thick_by_direct_absorption_percent": 0.0}, "ground_state": {"method": "r²SCAN", "program": "our DFT code", "energy_above_hull_meV_per_atom": 0, "magnetic_order_without_4f_moments": "none"}, "notes_on_the_results": {"notes": ["Every transition is moved up by 1.07 eV, which makes the least direct gap 4.79 eV, as in HSE06. That is also its band gap.", "The transition across r²SCAN's least direct gap, at Γ, is weak: its Kane energy 2|p|²/m is 0.88 eV, as a mean over polarisations. That is summed over the 2 transitions within about 0.03 eV of the lowest. The first transition at that point whose mean Kane energy is 1 eV or more lies 0.80 eV higher. But absorption is strong just above that gap, so the transition across the least direct gap doesn't describe the edge.", "Some polarisation reaches 1 per μm at 4.79 eV, and at 5.01 eV all of them do, a spread of 0.23 eV. The first polarisation lies at 22° from c and the last along b, 90° apart.", "Up to 12 eV, the mean ε₂, smoothed by 0.1 eV, has peaks of 7.2 at 6.1 eV and 5.7 at 10.4 eV."]}, "run_times": {"this_property": ["Our DFT code, HSE06 single point with band energies (52 atoms, 8 k-points, bands at 4 k-points): 5.2 min on 32 vCPUs (AMD EPYC).", "Our DFT code, r²SCAN single point with independent-particle optics (52 atoms, 24 k-points, 436 bands, k·p interpolation between the k-points): 1.7 min on 16 vCPUs (AMD EPYC).", "Our DFT code, r²SCAN single point with independent-particle optics (52 atoms, 24 k-points, 1 k-point for the optics, 167 empty bands): 49 s on 16 vCPUs (AMD EPYC).", "Together these used 3.5 vCPU-hours."]}}